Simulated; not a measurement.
{"formula": "CaCoO3", "space_group": "P2_1/m", "property": "orbital make-up of the electronic states", "method": {"name": "r²SCAN+U (U = 2.3 eV on Co), with Löwdin's projections of the states", "program": "our DFT code", "known_error": "In our tests on eleven compounds of Cr to Ni, VASP's U, which acts on other orbitals than our DFT code's, gave the d states 1 to 9 points more of the valence edge, in one made the lowest empty state another band's, and moved the d states' centre up by up to 0.4 eV and the anion's p down by up to 0.6 in the five where those were compared, while another choice of orbitals often changes a share by 10 to 60% of itself."}, "notes": ["Our DFT code projects the states on free atoms' orbitals, made orthogonal by Löwdin's method, and our own script averages over energy, so counts and shares are approximate.", "A shell's centre is the mean energy of the middle 80% of its filled states, over all its element's atoms, and its marks are the means around their 10% and 90% points. Its count includes its share of the bonds, so a formally empty shell has one too.", "What a shell has below the lowest energy that is counted, as in the 2s bands of N, O and F, is left out, so its count can be short.", "Energies are from the valence-band top, and states are counted down to −12 eV. A shell may have gaps between its marks, so its centre is a mean and needn't be a level. Weight in a distant band can pull a mark far out, and the centre too.", "The U lowers the filled states of the shell that it acts on and raises the empty ones, so these figures depend on its size.", "The shares of the highest filled and the lowest empty state are means over any states that are degenerate with them. Those within 0.3 eV can differ, since a flatter band nearby can outweigh that state.", "The rest of the states lies in shells that aren't named, such as most elements' outer s, or in no orbital, as between the atoms. Most metals' empty p shells aren't projected on, so their neighbours' counts and shares take in part of that weight.", "The empty d shell of Ca is projected on for the shares, and not for the counts.", "The d shell of Ca is wide enough to take in part of the neighbours' states, so its weight in the filled states can be too high.", "The remaining notes are on the crystal's structure and ground state.", "In our tests on oxides, the gap in r²SCAN with a U missed measured ones by 0.5 eV on average, and was about as often too wide as too narrow.", "r²SCAN+U can choose the wrong magnetic order, or give one to a crystal that really has none.", "With a U, an order of the d orbitals can distort a crystal far more than it really does."], "caution": "The crystal's structure or ground state is in some doubt; see the notes after the results.", "values": {"filled_shells": {"Co 3d": {"electrons_per_atom": 6.9, "centre_eV": -3.38, "lower_mark_eV": -5.5, "upper_mark_eV": -0.9}, "O 2p": {"electrons_per_atom": 5.0, "centre_eV": -2.54, "lower_mark_eV": -5.1, "upper_mark_eV": -0.5}}, "shares_within_0.3_eV_of_the_valence_band_top_percent": {"O 2p": 81, "Co 3d": 16, "Ca 3d": 2, "the rest": 1}, "shares_within_0.3_eV_of_the_conduction_band_bottom_percent": {"Co 3d": 65, "O 2p": 30, "Ca 3d": 2, "the rest": 3}, "shares_of_the_highest_filled_state_percent": {"O 2p": 82, "Co 3d": 16, "Ca 3d": 1, "the rest": 1}, "shares_of_the_lowest_empty_state_percent": {"Co 3d": 52, "O 2p": 38, "Ca 3d": 3, "the rest": 7}}, "structure": {"cell": {"a": 2.922, "b": 7.032, "c": 5.034, "beta": 105.77}, "sites": [["Ca", "2e", 0.2517, 0.25, 0.5039], ["Co", "2a", 0, 0, 0], ["O", "2e", 0.9248, 0.25, 0.8723], ["O", "4f", 0.3719, 0.5465, 0.7535]], "relaxed_in": "r²SCAN+U (U = 2.3 eV on Co)", "starting_structure": "a calculated one from the Alexandria database"}, "ground_state": {"method": "r²SCAN+U", "program": "our DFT code", "energy_above_hull_meV_per_atom": 100, "magnetic_order": "antiferromagnetic"}, "notes_on_the_results": {"notes": ["The remaining notes are on the crystal's structure and ground state.", "The crystal's relaxation began in space group Cmcm with 10 atoms in the primitive cell, and didn't keep that symmetry.", "The electrons with a U may settle in several states, and this is the lowest that a search found in this cell."]}, "run_times": {"this_property": ["Our DFT code, r²SCAN+U single point with density of states, 2 runs (20 atoms, 100 k-points, 960-point k-mesh for the density of states, spin-polarised): 86 to 94 s each on 16 vCPUs (AMD EPYC).", "Of these, the runs added for the analysis of the shells (methods run: r²SCAN+U) used 23 vCPU-minutes.", "Of these, the runs added for the analysis of the band edges (methods run: r²SCAN+U) used 25 vCPU-minutes.", "A calculation may also rest on runs that weren't added for it."]}}